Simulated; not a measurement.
{"material": "amorphous SiO₂/largely crystalline HfO₂ with an oxide layer of 75% Dy and 25% Na", "family": "dipole layers between amorphous silica and largely crystalline hafnia", "design": {"dopant": "Na", "codopant": "Dy", "share": 75}, "added_cations_1e14_per_cm2": {"Dy": 5.44, "Na": 1.81}, "method": "Learned potentials made this structure. NEP89 quenched the two films, and PET-MAD relaxed them, and then, with every mass set to 25 u, melted the middle of the stack at 5000 K, held it at 3200 K for 4.5 ps, cooled it to 1400 K in 9 ps and then to 100 K, and relaxed it. r²SCAN in our DFT code at 500 eV (PAW, Γ point, dipole correction) then relaxed it for up to 12 steps, towards 0.12 eV/Å. Atoms tagged 0 stayed where the potentials put them, and those tagged 2 moved as one body. The undoped stacks' and crystalline oxides' values were calculated beforehand in our DFT code, with the same PAW files. A threshold shift is the vacuum step of a blank, which is the same stack with a layer of HfO₂, less this stack's. The learned potential is poor for open 4f shells, so it melted Y in place of Dy, and only the DFT relaxation tells the two apart. There Dy is trivalent, with its 4f electrons held in the core, so their levels are left out of the gap.", "check_against_measurements": "This method missed its check: for six elements, differences between mean shifts were 0.32 V off, where 0.25 was allowed and predicting no change gives 0.44. That supports a large change's direction, and not its size. The other quantities are unchecked. Measured with Dy alone, in other stacks: about −0.25 V from a 1 nm cap, of which an unknown share reached the interface (Van Elshocht et al., Journal of Vacuum Science and Technology B 27, 209, 2009). No measured shift was compared for Na.", "limits": "There is no silicon channel, gate metal or fixed charge, and the layer was put at the interface by hand. The potentials have no explicit long-range electrostatics. PET-MAD's energies favour large dipoles more than r²SCAN's do, so it probably exaggerates differences between layers. The slab's free faces can set its gap. The melt's height is fixed by an assumed volume for each oxide, which the added thickness mostly repeats.", "note": "This is one small glass. Its step scatters from glass to glass by 0.6 to 1.2 V, depending on the layer, so only the mean of many is a prediction. A state's shares are as our DFT code divides it among the atoms, and another division would give other shares.", "caution": "Some of these results are doubtful; see the notes after them.", "zero_of_the_shifts": "The blank only adds HfO₂ to HfO₂, which should shift nothing, yet its vacuum step lies 0.26 ± 0.05 V from that of the stack with no layer, for an unknown cause. So the zero of these shifts is unsure by about that much, and those from the blank were mostly more negative than the measured ones.", "threshold_shift_of_all_cells_V": {"mean": -0.84, "standard_error": 0.089, "cells": 127, "mean_from_the_stack_with_no_layer": -0.579}, "r2SCAN": {"vacuum_step_hafnia_less_silica_eV": 0.939, "slab_gap_eV": 2.519, "highest_filled_state_shares": {"O": 0.93, "Si": 0.0, "Hf": 0.03, "Dy": 0.03, "Na": 0.01}, "lowest_empty_state_shares": {"O": 0.65, "Si": 0.31, "Hf": 0.0, "Dy": 0.0, "Na": 0.04}, "threshold_shift_V": -2.942, "largest_force_left_eV_per_angstrom": 0.059, "dopants": {"Dy": {"effective_coordination_number": 5.46, "oxygen_bond_angstrom": 2.276, "share_of_its_oxygens_on_Si": 0.44, "share_of_its_oxygens_on_Hf": 0.67}, "Na": {"effective_coordination_number": 4.29, "oxygen_bond_angstrom": 2.334, "share_of_its_oxygens_on_Si": 0.91, "share_of_its_oxygens_on_Hf": 0.0}}, "Si_O_Si_bridges": 42, "oxygens_on_one_Si": 13, "O_O_bonds": 0}, "structure_from_the_learned_potentials": {"cell_angstrom": [10.5, 10.5, 30.0], "elements": "O O Si O Si Si Si O O O O Si O O O O O O O Si O Si O Si O Si Si O O Si O Si O O O O O Si O O Si O Si Si O O Si O O O O Si Si O O O Si O Si O O O O O O O O Si O Si Si O Hf O O Hf O Hf O O Hf O Hf O O O O O Hf Hf O O Hf O O O O Hf O O Hf O O O O O O O Hf Hf O O O O Hf O Hf O Hf Hf O O Hf Hf Hf O O Hf O O Hf O Hf O O O O Hf O Hf O O O O Dy O O Na Dy O O O Dy Na O O O Dy O Dy O Dy", "tags": "011100011011011010010101011011011011110001000101111110110001100010011101221111111222212112211211212112111122122121222221122211212222211122112121111111111111111111", "positions_angstrom": [[1.367, 3.552, 9.415], [1.875, 4.18, 11.966], [6.962, 4.744, 9.908], [5.202, 3.214, 12.348], [2.68, 0.043, 7.62], [1.785, 3.06, 7.919], [7.221, 2.867, 6.304], [4.032, 1.7, 14.31], [8.854, 9.079, 11.309], [1.906, 1.447, 7.852], [4.973, 0.667, 12.089], [7.302, 0.722, 15.104], [5.672, 4.278, 9.007], [3.676, 6.686, 19.457], [4.993, 8.73, 13.722], [3.459, 10.0, 8.966], [4.072, 5.426, 13.084], [0.466, 3.497, 6.994], [2.461, 7.602, 8.946], [5.524, 4.795, 12.571], [6.526, 1.433, 5.903], [0.051, 6.926, 13.395], [8.234, 2.994, 7.656], [7.579, 10.007, 10.951], [9.153, 5.465, 6.926], [4.748, 9.463, 12.276], [8.576, 2.579, 11.421], [6.089, 9.77, 7.137], [7.979, 1.059, 11.306], [5.209, 1.828, 13.213], [8.081, 5.749, 9.244], [10.462, 9.053, 11.256], [10.188, 2.631, 11.162], [5.876, 3.805, 6.517], [3.032, 10.011, 12.951], [0.353, 7.651, 11.94], [6.359, 9.265, 11.693], [1.239, 3.038, 10.998], [10.291, 7.312, 8.239], [7.688, 7.738, 7.714], [4.943, 3.433, 7.827], [8.362, 3.389, 12.79], [8.811, 6.591, 8.047], [9.366, 3.856, 6.774], [3.839, 0.305, 6.472], [9.247, 5.914, 13.144], [5.399, 0.698, 6.869], [1.431, 1.184, 14.098], [7.22, 7.442, 15.572], [8.855, 4.335, 15.218], [3.928, 8.619, 11.087], [2.457, 4.919, 13.324], [8.336, 4.684, 13.787], [5.242, 8.067, 8.927], [7.756, 3.415, 10.312], [2.453, 4.005, 14.647], [3.756, 8.474, 9.498], [8.5, 3.417, 5.384], [6.584, 8.789, 8.304], [3.908, 8.241, 16.432], [1.473, 6.152, 13.636], [1.533, 9.385, 7.323], [3.312, 3.668, 7.617], [7.314, 9.8, 9.353], [6.584, 1.701, 13.991], [0.505, 9.265, 9.716], [5.182, 1.82, 8.059], [2.461, 8.391, 17.208], [2.118, 1.681, 11.424], [1.836, 0.55, 12.646], [1.046, 8.33, 8.502], [6.014, 0.22, 16.051], [8.451, 9.653, 23.081], [4.953, 0.589, 24.609], [9.878, 6.997, 18.856], [2.47, 2.257, 15.564], [1.757, 1.664, 19.818], [4.998, 5.296, 18.836], [9.94, 1.663, 18.594], [4.907, 9.099, 20.96], [10.166, 2.824, 20.368], [10.199, 5.521, 22.8], [1.447, 4.402, 23.085], [3.201, 0.265, 22.797], [3.2, 5.512, 22.79], [1.383, 6.999, 20.63], [10.201, 0.27, 22.789], [6.647, 5.134, 13.729], [10.246, 8.2, 20.477], [6.701, 6.988, 24.182], [1.449, 0.587, 24.61], [6.469, 6.698, 19.367], [1.284, 0.509, 18.278], [1.446, 3.029, 24.56], [6.821, 4.111, 18.983], [8.48, 4.151, 20.977], [4.946, 3.031, 24.563], [8.367, 5.651, 19.461], [3.199, 2.987, 22.603], [8.398, 1.648, 20.546], [6.712, 2.763, 20.419], [8.448, 5.841, 24.616], [0.904, 1.672, 16.588], [1.447, 4.023, 20.93], [3.232, 4.088, 18.819], [1.474, 9.468, 21.07], [10.2, 8.244, 22.603], [6.7, 8.242, 22.599], [6.761, 8.321, 20.476], [10.201, 6.991, 24.188], [4.95, 5.839, 24.605], [9.012, 9.626, 17.099], [10.201, 2.994, 22.602], [10.476, 9.75, 19.117], [3.201, 6.986, 24.178], [3.2, 8.238, 22.594], [10.202, 1.737, 24.183], [6.702, 0.27, 22.792], [6.701, 1.735, 24.187], [3.223, 2.95, 20.426], [10.049, 4.236, 18.951], [8.452, 0.588, 24.609], [1.45, 9.652, 23.081], [3.201, 1.736, 24.188], [8.585, 0.133, 18.909], [4.978, 4.107, 20.926], [8.45, 8.283, 24.555], [3.034, 8.285, 20.493], [4.95, 8.28, 24.552], [8.452, 3.029, 24.557], [4.95, 4.398, 23.084], [6.701, 5.517, 22.793], [8.451, 4.404, 23.087], [8.301, 5.545, 17.459], [7.128, 1.677, 18.241], [8.444, 9.541, 20.758], [1.452, 8.281, 24.554], [4.952, 9.652, 23.081], [3.599, 1.166, 16.981], [5.478, 0.66, 18.071], [1.452, 5.84, 24.611], [8.455, 1.576, 15.854], [6.695, 2.99, 22.606], [1.645, 7.039, 17.327], [1.478, 5.621, 19.015], [6.592, 9.69, 18.874], [4.925, 1.708, 19.792], [7.619, 8.2, 13.471], [10.07, 10.441, 15.365], [6.191, 5.394, 11.206], [8.169, 10.132, 14.311], [4.993, 5.372, 16.933], [9.061, 7.377, 16.609], [4.164, 1.451, 10.206], [2.728, 9.278, 18.624], [8.454, 7.078, 20.914], [0.493, 10.278, 12.167], [8.632, 3.377, 17.177], [1.685, 9.618, 16.378], [3.917, 10.002, 15.172], [10.181, 7.937, 14.592], [5.347, 6.743, 15.398]]}, "structure_after_r2SCAN": {"cell_angstrom": [10.5, 10.5, 30.0], "elements": "O O Si O Si Si Si O O O O Si O O O O O O O Si O Si O Si O Si Si O O Si O Si O O O O O Si O O Si O Si Si O O Si O O O O Si Si O O O Si O Si O O O O O O O O Si O Si Si O Hf O O Hf O Hf O O Hf O Hf O O O O O Hf Hf O O Hf O O O O Hf O O Hf O O O O O O O Hf Hf O O O O Hf O Hf O Hf Hf O O Hf Hf Hf O O Hf O O Hf O Hf O O O O Hf O Hf O O O O Dy O O Na Dy O O O Dy Na O O O Dy O Dy O Dy", "tags": "011100011011011010010101011011011011110001000101111110110001100010011101221111111222212112211211212112111122122121222221122211212222211122112121111111111111111111", "positions_angstrom": [[1.367, 3.552, 9.415], [1.846, 4.13, 11.949], [6.962, 4.744, 9.912], [5.127, 3.176, 12.229], [2.68, 0.043, 7.62], [1.785, 3.06, 7.919], [7.221, 2.867, 6.304], [3.951, 1.681, 14.217], [8.832, 9.033, 11.269], [1.906, 1.447, 7.852], [4.954, 0.617, 12.041], [7.224, 0.661, 14.92], [5.672, 4.278, 9.007], [3.494, 6.497, 19.106], [4.947, 8.654, 13.65], [3.459, 10.0, 8.966], [4.04, 5.387, 13.028], [0.466, 3.497, 6.994], [2.461, 7.602, 8.946], [5.484, 4.742, 12.522], [6.526, 1.433, 5.903], [0.011, 6.872, 13.256], [8.234, 2.994, 7.656], [7.563, 9.981, 10.957], [9.153, 5.465, 6.926], [4.73, 9.42, 12.238], [8.559, 2.544, 11.376], [6.089, 9.77, 7.137], [7.966, 1.035, 11.258], [5.134, 1.808, 13.147], [8.081, 5.749, 9.244], [10.436, 9.017, 11.231], [10.164, 2.591, 11.094], [5.876, 3.805, 6.517], [2.989, 9.977, 12.862], [0.339, 7.573, 11.798], [6.33, 9.219, 11.64], [1.214, 3.001, 10.98], [10.291, 7.312, 8.239], [7.688, 7.738, 7.714], [4.943, 3.433, 7.827], [8.356, 3.335, 12.741], [8.811, 6.591, 8.047], [9.366, 3.856, 6.774], [3.839, 0.305, 6.472], [9.211, 5.858, 12.991], [5.399, 0.698, 6.869], [1.397, 1.201, 14.003], [7.228, 7.333, 15.383], [8.924, 4.318, 15.107], [3.904, 8.563, 11.072], [2.426, 4.891, 13.3], [8.325, 4.647, 13.707], [5.242, 8.067, 8.927], [7.743, 3.401, 10.276], [2.41, 3.993, 14.616], [3.756, 8.474, 9.498], [8.5, 3.417, 5.384], [6.584, 8.789, 8.304], [3.792, 8.079, 16.227], [1.438, 6.132, 13.55], [1.533, 9.385, 7.323], [3.312, 3.668, 7.617], [7.314, 9.8, 9.353], [6.52, 1.756, 13.905], [0.505, 9.265, 9.716], [5.182, 1.82, 8.059], [2.313, 8.215, 16.942], [2.081, 1.628, 11.342], [1.801, 0.527, 12.592], [1.046, 8.33, 8.502], [5.931, 0.117, 15.828], [8.326, 9.466, 22.812], [4.828, 0.402, 24.339], [9.789, 6.8, 18.627], [2.422, 2.225, 15.528], [1.683, 1.455, 19.601], [4.858, 5.106, 18.585], [9.843, 1.485, 18.391], [4.774, 8.92, 20.671], [10.037, 2.675, 20.123], [10.073, 5.334, 22.53], [1.322, 4.215, 22.816], [3.076, 0.078, 22.527], [3.074, 5.326, 22.521], [1.264, 6.8, 20.374], [10.076, 0.083, 22.519], [6.626, 5.037, 13.667], [10.135, 8.018, 20.232], [6.576, 6.802, 23.912], [1.324, 0.4, 24.34], [6.288, 6.509, 19.183], [1.174, 0.321, 18.088], [1.321, 2.842, 24.29], [6.712, 3.935, 18.72], [8.358, 3.98, 20.709], [4.821, 2.844, 24.294], [8.218, 5.502, 19.227], [3.074, 2.8, 22.334], [8.275, 1.482, 20.309], [6.598, 2.591, 20.172], [8.323, 5.654, 24.346], [0.845, 1.558, 16.446], [1.323, 3.852, 20.638], [3.094, 3.871, 18.504], [1.367, 9.274, 20.79], [10.074, 8.057, 22.333], [6.575, 8.055, 22.329], [6.63, 8.158, 20.226], [10.076, 6.804, 23.918], [4.825, 5.652, 24.335], [8.946, 9.488, 16.84], [10.076, 2.807, 22.332], [10.338, 9.562, 18.882], [3.076, 6.799, 23.908], [3.075, 8.052, 22.325], [10.076, 1.55, 23.914], [6.577, 0.083, 22.522], [6.576, 1.548, 23.917], [3.099, 2.779, 20.166], [9.907, 4.069, 18.676], [8.326, 0.401, 24.34], [1.325, 9.466, 22.811], [3.075, 1.549, 23.918], [8.483, -0.03, 18.687], [4.843, 3.95, 20.632], [8.324, 8.096, 24.285], [2.911, 8.078, 20.234], [4.824, 8.094, 24.283], [8.327, 2.842, 24.287], [4.824, 4.211, 22.815], [6.576, 5.33, 22.524], [8.325, 4.218, 22.817], [8.112, 5.454, 17.248], [7.022, 1.528, 18.023], [8.324, 9.376, 20.507], [1.327, 8.094, 24.284], [4.826, 9.465, 22.811], [3.521, 1.009, 16.832], [5.392, 0.507, 17.87], [1.327, 5.653, 24.341], [8.396, 1.47, 15.687], [6.57, 2.804, 22.336], [1.437, 6.892, 16.997], [1.343, 5.455, 18.735], [6.503, 9.515, 18.611], [4.82, 1.531, 19.573], [7.599, 8.123, 13.361], [9.982, 10.341, 15.156], [6.168, 5.393, 11.184], [8.07, 10.127, 14.033], [4.945, 5.188, 16.677], [9.074, 7.224, 16.428], [4.157, 1.501, 10.227], [2.552, 9.064, 18.371], [8.324, 6.927, 20.652], [0.448, 10.227, 12.165], [8.48, 3.274, 17.017], [1.614, 9.482, 16.104], [3.789, 9.919, 15.057], [10.099, 7.926, 14.387], [5.326, 6.686, 15.261]]}, "notes_on_the_results": {"known_limit": "Where our DFT code holds a lanthanide's 4f shell in the core, it uses pslibrary's PAW files with an added f projector. That projector was set by agreement with VASP, so a repeat in VASP isn't wholly independent. "}, "run_times": ["melt and quench of 2 cells with the learned potential PET-MAD, 64 runs (162 atoms): 2,286 to 7,151 s each on 4 vCPUs (AMD EPYC, Intel Xeon).", "r²SCAN relaxation in our DFT code, 127 runs (162 atoms): 120 to 1,140 s each on 16 vCPUs (AMD EPYC, Intel Xeon).", "HSE06 single point in our DFT code, 4 runs (162 atoms): 818 to 1,476 s each on 16 vCPUs (Intel Xeon)."]}